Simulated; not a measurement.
{"material": "amorphous In₄₀Ga₃₂Sn₂₈ oxide", "family": "amorphous oxide semiconductors", "design": {"base": "Ga", "second": "Sn", "second_percent": 28, "third": "In", "third_percent": 40, "fourth": null, "fourth_percent": 0}, "nominal_atomic_percent": {"Ga": 12.12, "In": 15.15, "O": 62.12, "Sn": 10.61}, "method": "One cell of this glass, which learned potentials quenched from the melt and DFT then relaxed. One cell's values scatter about the glass's. Springs kept the hot anions from pairing. So fast a quench leaves more disorder than a real glass has, and the composition may really crystallise or unmix. VASP then calculated the cells in r²SCAN+rVV10 at one k-point, without spin. A cell counts as relaxed if no force is over 0.15 eV/Å. A learned potential proposes how the ions follow a strain or a field, and directions in which it slides are pinned. That can leave one cell's modulus a fifth too high. The moduli are Voigt's averages, an upper bound. Neighbours are counted within 1.32 times the cation's usual distance to its three nearest anions, and their means are over the cations. The mean bond length averages each kind of bond's median. The formation energy is from the elements' crystals and molecules, whose runs had their own cutoff and k-meshes, with no correction. The electrons' responses are plain r²SCAN's. The spectrum is of independent electrons on a finer mesh, with the empty bands raised by HSE06's shift. Tauc's line is fitted where α is 30,000 to 200,000 per cm, and no gap is given where it ends well below the cells' lowest transitions. The index is at 633 nm, from ε∞ in a finite field, with that spectrum's dispersion.", "check_against_measurements": {"summary": "Against measurements on dense films and bulk glasses of oxides and oxynitrides, this method's mean error, and its root-mean-square error in a change, were: density 1% low and 5% (45 cases); Young's modulus 18% low and 21% (29 cases); index 1% high and 3% (34 cases); dielectric constant κ 3% low and 37% (76 cases); Tauc gap 13% low and 23% (31 cases, and 1 with no value). Over amorphous materials of all sorts, they were 1% high and 2% for 50 bond lengths, and 1% high and 13% for 53 coordination numbers. No formation energy or thermal conductivity was compared.", "properties": {"density": {"bar": "met", "least_change_taken_as_resolved": "12%"}, "Young's modulus": {"bar": "missed, with an error in a change of 21% (23% among films), against a bar of 11% and 64% for predicting no change", "least_change_taken_as_resolved": "26%"}, "refractive index": {"bar": "missed, with an error in a change of 4.1% among films, against a bar of 3.5% and 19% for predicting no change", "least_change_taken_as_resolved": "7%"}, "dielectric constant κ": {"bar": "missed, with an error in a change of 37% (45% among films), against a bar of 15% and 90% for predicting no change", "least_change_taken_as_resolved": "57%"}, "mean bond length": {"bar": "missed, with an error in a change of 2.7% among films, against a bar of 2% and 22% for predicting no change", "least_change_taken_as_resolved": "4%"}, "mean coordination number": {"bar": "missed, with an error in a change of 13% (15% among films), against a bar of 10% and 69% for predicting no change", "least_change_taken_as_resolved": "17%"}}}, "atoms_in_the_cell": {"Ga": 12, "In": 14, "O": 61, "Sn": 11}, "density_g_per_cm3": 6.136, "youngs_modulus_gpa": 104.525, "mean_coordination": 5.27, "mean_bond_length_angstrom": 2.05, "formation_energy_ev_per_atom": -1.836, "bulk_modulus_gpa": 98.297, "shear_modulus_gpa": 39.51, "failures": [], "structure_from_the_learned_potential": {"cubic_cell_side_angstrom": 10.864, "positions_angstrom": {"Ga": [[0.509, 6.806, 1.873], [0.003, 4.652, 7.111], [6.29, 3.285, 3.129], [7.062, 1.097, 5.653], [1.885, 1.835, 2.963], [5.474, 9.224, 4.223], [6.437, 9.124, 7.035], [0.169, 0.891, 9.828], [2.988, 7.89, 7.116], [0.071, 8.498, 8.339], [10.674, 6.038, 10.153], [8.1, 8.319, 2.671]], "In": [[7.129, 0.297, 1.498], [8.15, 8.46, 10.085], [1.949, 10.529, 5.175], [6.623, 0.45, 9.039], [8.23, 3.179, 9.057], [7.959, 6.17, 7.38], [4.977, 2.657, 0.243], [7.847, 5.325, 1.2], [8.706, 5.238, 4.379], [5.612, 6.283, 9.478], [9.835, 2.827, 1.39], [4.47, 5.786, 1.955], [10.426, 2.076, 4.782], [5.944, 3.509, 6.843]], "O": [[10.712, 6.356, 3.672], [8.754, 6.982, 5.628], [8.789, 3.904, 0.029], [10.055, 5.849, 1.023], [10.028, 3.975, 5.472], [3.376, 9.069, 1.118], [1.279, 6.925, 0.096], [0.306, 2.831, 2.956], [6.268, 10.348, 5.525], [0.668, 4.934, 9.025], [9.143, 0.835, 1.821], [0.511, 0.863, 6.24], [5.745, 7.95, 5.675], [7.134, 6.802, 10.827], [4.049, 1.881, 7.209], [9.202, 4.659, 7.921], [7.743, 6.564, 2.939], [2.734, 1.588, 4.612], [3.566, 3.836, 10.088], [6.688, 9.506, 2.811], [1.475, 8.404, 4.695], [0.824, 0.258, 3.404], [6.301, 2.542, 4.865], [9.455, 9.149, 3.72], [4.191, 6.6, 0.124], [2.646, 9.742, 9.621], [2.321, 6.384, 2.7], [0.441, 2.589, 10.708], [4.272, 4.539, 6.361], [9.111, 8.833, 1.161], [9.667, 1.627, 8.663], [7.023, 10.069, 10.642], [5.847, 4.378, 1.209], [9.719, 7.331, 9.151], [6.935, 7.711, 8.269], [2.162, 4.082, 4.472], [1.502, 3.468, 7.286], [4.339, 0.816, 10.156], [8.144, 3.812, 2.881], [7.952, 10.106, 7.787], [4.113, 7.402, 8.512], [5.872, 1.806, 2.069], [0.914, 8.591, 2.155], [3.721, 9.864, 3.959], [4.679, 7.417, 3.355], [6.849, 2.068, 10.247], [5.046, 4.692, 3.641], [5.251, 10.104, 8.11], [2.859, 9.744, 6.855], [3.246, 6.797, 5.638], [6.576, 4.702, 8.527], [10.484, 10.139, 9.003], [8.868, 0.871, 5.471], [10.43, 9.121, 6.663], [6.866, 5.208, 5.747], [0.517, 6.279, 6.271], [0.752, 0.003, 0.559], [7.076, 1.9, 7.423], [1.631, 7.627, 8.372], [1.885, 1.28, 9.054], [2.997, 1.668, 1.549]], "Sn": [[2.816, 0.028, 0.429], [2.956, 3.04, 5.972], [1.653, 5.924, 4.659], [1.827, 3.326, 9.383], [2.816, 8.415, 2.96], [10.371, 7.949, 5.062], [2.853, 7.808, 10.125], [3.502, 0.216, 8.263], [9.697, 0.144, 7.229], [5.111, 6.089, 5.109], [10.462, 10.122, 2.091]]}}, "structure_relaxed_by_dft": {"cubic_cell_side_angstrom": 10.855, "positions_angstrom": {"Ga": [[0.506, 6.817, 1.856], [0.017, 4.649, 7.111], [6.284, 3.267, 3.18], [7.057, 1.095, 5.702], [1.889, 1.866, 2.952], [5.477, 9.231, 4.211], [6.43, 9.102, 7.036], [0.165, 0.879, 9.827], [2.989, 7.875, 7.069], [0.058, 8.459, 8.332], [10.63, 5.993, 10.145], [8.092, 8.323, 2.667]], "In": [[7.119, 0.343, 1.478], [8.152, 8.458, 10.073], [1.951, 10.524, 5.162], [6.604, 0.442, 9.056], [8.217, 3.158, 9.061], [7.979, 6.167, 7.4], [4.966, 2.658, 0.261], [7.821, 5.322, 1.21], [8.701, 5.241, 4.385], [5.605, 6.275, 9.492], [9.834, 2.849, 1.377], [4.464, 5.793, 1.938], [10.425, 2.078, 4.774], [5.93, 3.521, 6.866]], "O": [[10.7, 6.356, 3.666], [8.753, 6.986, 5.639], [8.782, 3.924, 0.015], [10.041, 5.818, 1.043], [10.03, 3.977, 5.461], [3.374, 9.067, 1.118], [1.225, 6.971, 0.066], [0.302, 2.86, 2.948], [6.257, 10.34, 5.534], [0.703, 4.939, 9.015], [9.14, 0.851, 1.81], [0.519, 0.861, 6.238], [5.731, 7.939, 5.667], [7.122, 6.816, 10.837], [4.055, 1.88, 7.206], [9.207, 4.638, 7.935], [7.731, 6.565, 2.953], [2.752, 1.584, 4.597], [3.574, 3.817, 10.052], [6.689, 9.531, 2.8], [1.484, 8.4, 4.707], [0.812, 0.285, 3.407], [6.276, 2.537, 4.912], [9.448, 9.154, 3.724], [4.146, 6.59, 0.107], [2.633, 9.73, 9.604], [2.322, 6.37, 2.676], [0.444, 2.597, 10.691], [4.262, 4.541, 6.338], [9.13, 8.817, 1.156], [9.663, 1.615, 8.661], [7.017, 10.048, 10.648], [5.824, 4.417, 1.138], [9.675, 7.281, 9.115], [6.923, 7.698, 8.274], [2.165, 4.062, 4.443], [1.511, 3.446, 7.265], [4.353, 0.808, 10.149], [8.123, 3.806, 2.888], [7.943, 10.103, 7.787], [4.115, 7.371, 8.472], [5.839, 1.819, 2.097], [0.92, 8.6, 2.18], [3.719, 9.867, 3.952], [4.691, 7.415, 3.327], [6.866, 2.038, 10.308], [5.051, 4.685, 3.621], [5.243, 10.081, 8.115], [2.862, 9.738, 6.839], [3.247, 6.775, 5.59], [6.575, 4.693, 8.542], [10.459, 10.096, 9.026], [8.864, 0.887, 5.484], [10.418, 9.114, 6.66], [6.866, 5.208, 5.755], [0.533, 6.272, 6.261], [0.761, 0.007, 0.571], [7.062, 1.906, 7.463], [1.632, 7.608, 8.333], [1.89, 1.265, 9.048], [3.002, 1.678, 1.527]], "Sn": [[2.817, 0.023, 0.422], [2.965, 3.03, 5.954], [1.645, 5.901, 4.634], [1.829, 3.312, 9.36], [2.823, 8.407, 2.957], [10.368, 7.947, 5.055], [2.834, 7.792, 10.077], [3.505, 0.211, 8.249], [9.699, 0.135, 7.229], [5.12, 6.081, 5.092], [10.452, 10.127, 2.097]]}}, "run_times": ["melt and quench on the learned potential PET-MAD-S 1.6 (with VASP's single points, to correct its pressure), 6 runs (98 to 103 atoms): 2,405 to 5,892 s each on 16 vCPUs (AMD EPYC, Intel Xeon).", "r²SCAN+rVV10 relaxation in VASP, 6 runs (98 to 103 atoms): 1,469 to 9,197 s each on 16 vCPUs (AMD EPYC, Intel Xeon).", "r²SCAN response to a field in VASP, 4 runs (100 to 103 atoms): 1,650 to 4,286 s each on 16 vCPUs (AMD EPYC, Intel Xeon).", "r²SCAN response to a field in VASP (again, by damped steps, as the Born charges had missed their sum rule) (103 atoms): 7,485 s on 16 vCPUs (AMD EPYC).", "r²SCAN+rVV10 force constants in VASP, 4 runs (100 to 103 atoms): 1,837 to 2,137 s each on 16 vCPUs (AMD EPYC).", "r²SCAN+rVV10 elastic constants in VASP, 6 runs (98 to 103 atoms): 2,711 to 4,873 s each on 16 vCPUs (AMD EPYC, Intel Xeon).", "HSE06 levels in VASP, 4 runs (100 to 103 atoms): 361 to 736 s each on 16 vCPUs (AMD EPYC).", "r²SCAN optical spectrum in VASP, 4 runs (100 to 103 atoms): 1,093 to 2,997 s each on 16 vCPUs (AMD EPYC, Intel Xeon)."]}